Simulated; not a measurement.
{"formula": "Ag2CdI4", "space_group": "I-42m", "property": "lattice thermal conductivity", "of": {"temperature_K": 300}, "method": {"name": "the phonons' Boltzmann equation with three-phonon, four-phonon and isotope scattering, and wave-like tunnelling between branches, on forces from r²SCAN+rVV10", "program": "The DFT code, phono3py 4.13 and FourPhonon 1.3, with our own scripts for the force constants", "known_error": "In our tests near 300 K, some in PBEsol, crystals that were too anharmonic for this method or had imaginary modes came out at 0.3 to 4 times the measured value."}, "notes": ["The crystal is taken as perfectly ordered, and any mixing of its elements on one kind of site, as in a solid solution, would usually lower the conductivity, and greatly if their masses differ widely.", "Wavevectors q are in the reciprocal axes of the conventional cell.", "The values leave out spin–orbit coupling.", "The remaining notes are on the crystal's structure and ground state.", "r²SCAN+rVV10 puts Cu's and Ag's filled d levels too high, so such a compound's gap is typically 1 to 2 eV too narrow, and can close.", "With spin–orbit coupling a gap in r²SCAN+rVV10 is usually too narrow, so it needn't be nearer the real one than the gap without."], "caution": "Some of these results are doubtful; see the notes after them.", "values": {"conductivity_W_per_m_K": null}, "structure": {"cell": {"a": 6.386, "c": 12.574}, "sites": [["Ag", "4d", 0, 0.5, 0.25], ["Cd", "2a", 0, 0, 0], ["I", "8i", 0.2339, 0.2339, 0.384]], "relaxed_in": "r²SCAN+rVV10", "starting_structure": "a calculated one from the Materials Project"}, "ground_state": {"method": "r²SCAN+rVV10", "program": "dft", "energy_above_hull_meV_per_atom": 21, "magnetic_order": "none"}, "notes_on_the_results": {"notes": ["The conductivity isn't settled, since in displacements as large as thermal motion's at 300 K the cubic forces are 31.6% of the harmonic ones, and we trust force constants of the lattice at rest only up to 30%. The fitted force constants give no imaginary phonon.", "Its phonons' widths are on average 9.3% of their frequencies, where we trust this perturbation theory only up to 8%. Without four-phonon scattering, whose calculated rates are unsure once they are so high, the mean width would be 5.1%. The solution itself came to 0.35 W/(m K), as a mean over directions. That and the figures below may be far off, and count as no values. In our tests, crystals that were too anharmonic mostly came out at 0.4 to 0.9 times their measured conductivities, but CuI at 4 times. The force constants were fitted to the forces in 148 randomly displaced supercells, with Born charges found by perturbation theory with r²SCAN.", "By direction, the solution came to 0.36 W/(m K) in the plane of a and b, and 0.35 along c.", "The heat capacity is 1.11 MJ/(m³ K). In displacements as large as classical thermal motion's, the cubic forces are 32% of the harmonic ones. The strongest bonds set that figure, which says little of a loosely held atom. Over all the modes, most of which carry little heat, the phonons' widths are on average 9.3% of their frequencies, and would be 5.1% without four-phonon scattering. Four-phonon collisions make 39% of the scattering of those that carry the heat.", "Half of the heat is carried by phonons below 16 cm⁻¹, and nine tenths below 35, in a spectrum that reaches 153 and whose widest gap runs from 53 to 76. Half is carried by free paths of over 10 nm, in modes that hold 1.00% of the heat capacity. Half is carried by phonons that are faster than 0.98 km/s, and half by those that live longer than 8.4 ps. These medians follow whichever modes still carry the heat, so more scattering can raise them.", "By frequency, 26% of the heat is carried below 10 cm⁻¹, and from there, in steps of 5 cm⁻¹, the shares are 20, 19, 12, 7, 6, 4, 0 and 1%, with 4% above 50. By branch, counted from the lowest at each wavevector, the first 6 carry 25, 29, 22, 4, 4 and 3%, and the other 15 together 11%.", "These are the 8 modes with the largest shares of the heat on this mesh of 1,694 wavevectors, each with its number of equivalent wavevectors, its frequency, speed and lifetime, and their joint share: branch 3 at q = (1/11, 0, 1/7), ×8, 13 cm⁻¹, 2.1 km/s, 16 ps, 3.3%; branch 3 at q = (1/11, 0, 0), ×4, 10 cm⁻¹, 2.0 km/s, 25 ps, 2.9%; branch 2 at q = (1/11, 0, 1/7), ×8, 8 cm⁻¹, 1.3 km/s, 34 ps, 2.8%; branch 3 at q = (0, 0, 1/7), ×2, 8 cm⁻¹, 2.0 km/s, 50 ps, 2.2%; branch 2 at q = (1/11, 0, 0), ×4, 5 cm⁻¹, 1.1 km/s, 61 ps, 2.2%; branch 3 at q = (1/11, 1/11, 1/7), ×8, 18 cm⁻¹, 2.2 km/s, 11 ps, 2.2%; branch 2 at q = (2/11, 1/11, 1/7), ×16, 11 cm⁻¹, 1.4 km/s, 14 ps, 2.0%; branch 2 at q = (1/11, 1/11, 1/7), ×8, 7 cm⁻¹, 1.2 km/s, 32 ps, 1.9%. The modes nearest Γ also stand for the longer waves that the mesh misses, so their shares, and those of the lowest frequencies, depend on the mesh. The four-phonon rates are sampled at random, so the lifetime and share of a mode that is scattered mostly that way can be far off.", "It would be 67% higher without four-phonon scattering, the same with one isotope of each element, and 1% lower by relaxation times, which treat every collision as resisting the flow. Tunnelling between modes gives 26% of it, or 0.09 W/(m K), which is left out of the shares of the heat above. Our own correction for the longest sound waves, which phono3py's mesh samples poorly, gives 8% of the conductivity. In grains of 100 nm, whose walls scatter every phonon, it is 0.31 W/(m K), or 89% as much. That includes 0.09 W/(m K) of tunnelling, which was calculated again with the walls' scattering added to the modes' widths. Of the heat in those grains, tunnelling aside, half is carried below 18 cm⁻¹ and nine tenths below 36, and the lowest three branches carry 73%. With tunnelling, the conductivity within such a grain is 0.32 W/(m K) along a, 0.32 along b and 0.31 along c. Tunnelling isn't calculated again for the mean values without four-phonon scattering and with one isotope of each element, but is held at 0.09 W/(m K).", "By the fitted force constants, the lowest optical mode at Γ is 30 cm⁻¹, moving the atoms mostly perpendicular to c, with 53% of its kinetic energy on I, 36% on Ag and 12% on Cd; and the lowest mode of the waves that double the cell, at q = (1/2, 1/2, 0), is 16 cm⁻¹, with 51% of its kinetic energy on I, 34% on Ag and 15% on Cd. Under 40 cm⁻¹ the fit can be off by tens of cm⁻¹, and can hide a weak instability. A mode can be low because its atoms are heavy, so these shares needn't show which atom is held most loosely.", "At 300 K its phonons are strongly damped. Heat then also shifts their frequencies, which is left out, and can change the value by a third or more.", "A separate calculation of its harmonic spectrum, by frozen waves, found no imaginary mode at its own wavevectors."]}, "run_times": {"this_property": ["Drawing of randomly displaced supercells: 1 s on 4 vCPUs (AMD EPYC).", "r²SCAN+rVV10 single point, 34 runs: from 9 s (35 atoms, 4 k-points) to 21 s (35 atoms, 9 k-points) on 16 vCPUs (AMD EPYC), summing to 6.3 min.", "r²SCAN+rVV10 single point, 118 runs: from 7 s (21 atoms, 2 k-points) to 27 s (28 atoms, 4 k-points) on 4 vCPUs (AMD EPYC), summing to 33 min.", "r²SCAN DFPT permittivity and Born charges with their ground state (7 atoms, 75 k-points, further k-points of its own for the field's response): 17 s on 16 vCPUs (AMD EPYC).", "phono3py and FourPhonon, phonon Boltzmann transport with three-phonon scattering and randomly sampled four-phonon processes, after a fit of force constants to given forces (7 atoms, 1,694 three-phonon q-points): 5.6 min on 16 vCPUs (AMD EPYC).", "Together these used 5.4 vCPU-hours."]}}